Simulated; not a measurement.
{"formula": "Zr6O11", "space_group": "Pmm2", "property": "band gap under pressure", "method": {"name": "r²SCAN, from cells of slightly less and more volume with the shape and atoms relaxed, at 0 K", "program": "dft", "known_error": "In our tests of r²SCAN on nine mostly stiff crystals without moments, the gap's dE/d ln V was on average 1.0 eV from the measured one and its dE/dP 7 meV per GPa, though a soft crystal's error per GPa can be many times that."}, "caution": "Some of these results are doubtful; see the notes after them.", "structure": {"cell": {"a": 3.587, "b": 3.604, "c": 15.612}, "sites": [["Zr", "1a", 0, 0, 0], ["Zr", "1a", 0, 0, 0.3313], ["Zr", "1a", 0, 0, 0.6645], ["Zr", "1d", 0.5, 0.5, 0.1665], ["Zr", "1d", 0.5, 0.5, 0.4969], ["Zr", "1d", 0.5, 0.5, 0.8319], ["O", "1b", 0, 0.5, 0.0655], ["O", "1b", 0, 0.5, 0.2337], ["O", "1b", 0, 0.5, 0.3972], ["O", "1b", 0, 0.5, 0.5641], ["O", "1b", 0, 0.5, 0.7311], ["O", "1b", 0, 0.5, 0.8984], ["O", "1c", 0.5, 0, 0.1046], ["O", "1c", 0.5, 0, 0.4311], ["O", "1c", 0.5, 0, 0.5989], ["O", "1c", 0.5, 0, 0.7669], ["O", "1c", 0.5, 0, 0.9351]], "relaxed_in": "r²SCAN", "starting_structure": "a calculated one from the Alexandria database"}, "values": {"gap_slope_with_pressure_meV_per_GPa": null, "gap_slope_with_log_volume_eV": null, "least_direct_gap_slope_with_log_volume_eV": 0.55, "hydrostatic_bulk_modulus_GPa": 175}, "ground_state": {"method": "r²SCAN", "program": "dft", "energy_above_hull_meV_per_atom": 82, "band_gap_eV": 0.68, "magnetic_order": "none"}, "notes_on_the_results": {"notes": ["With 2% less and more volume (steps of 0.02 in ln V), and the shape and atoms relaxed, the pressure changes by +3.71 and −3.31 GPa, which is a bulk modulus of 175 GPa. Each 1% of volume changes a by 0.26%, b by 0.23% and c by 0.51%.", "The r²SCAN gap changes by −31 meV when squeezed and by +40 meV when stretched. Those make no single slope. The squeezed side alone gives a dE/d ln V of 1.56 eV and the stretched side 1.98, and neither counts as a result.", "The least direct gap changes by −8 meV when squeezed and by +14 meV when stretched, so its dE/d ln V is 0.55 eV and its dE/dP is −3.1 meV per GPa. The two sides differ, so that slope is rough.", "A slope of under 1 eV in the volume is within the method's error, so even its sign is unsure.", "The remaining notes are on the crystal's structure and ground state.", "Learned potentials relaxed some other structures of this formula and put them higher, and DFT didn't calculate them, so one may still be lower.", "At its size, the gap in r²SCAN is typically 20 to 40% too narrow, by our tests, and can be under half the real one."]}, "run_times": {"this_property": ["r²SCAN relaxation in a fixed cell, 6 runs (17 atoms, 180 k-points): from 13 s (2 steps) to 31 s (6 steps) on 16 vCPUs (AMD EPYC), summing to 2.0 min.", "r²SCAN single point with band energies, 3 runs (17 atoms): from 10 s (140 k-points, bands at 66 k-points) to 17 s (100 k-points, bands at 54 k-points) on 16 vCPUs (AMD EPYC), summing to 38 s.", "Together these used 43 vCPU-minutes."]}}